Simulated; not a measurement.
{"formula": "Sc3Al", "space_group": "Immm", "property": "relaxed structure and formation energy", "method": {"name": "r²SCAN", "program": "dft", "known_error": "On alloys and other crystals with few anions or none in our tests, it missed measured formation enthalpies by 0.05 eV per atom and volumes by 1.5% on average. Its competing phases and elements may have used any of our builds. Put on one zero, their energies agreed within 0.13 meV per atom in nine of ten, but about one magnetic run in fifty ended in another state."}, "notes": ["A learned potential took the relaxation's first steps, and DFT finished it. No distortion of lower symmetry was looked for, except any that an order of spins or orbitals brings, so the crystal may be unstable against one.", "The hull is built from a list of measured and predicted phases of these elements, in the same method. Most of those were relaxed by a learned potential and then loosely by DFT, which in a few left the potential's cell as it was.", "In our tests the cohesive energies of 22 transition metals missed by 0.4 eV per atom on average, and a compound carries its elements' errors in proportion.", "The states at the Fermi level are averaged over about 0.1 eV.", "A label such as Sc1 counts that element's sites, in the structure's order.", "The formation energy is relative to hcp Sc (ferromagnetic in r²SCAN, unlike the real metal; the moments lower that metal by about 40 meV per Sc atom) and fcc Al."], "caution": "Some of these results are doubtful; see the notes after them.", "values": {"formation_energy_eV_per_atom": -0.247, "energy_above_hull_meV_per_atom": 48, "cohesive_energy_eV_per_atom": 4.17, "band_gap_eV": 0.0, "states_at_fermi_level_per_eV_per_atom": 0.85, "unenhanced_sommerfeld_coefficient_mJ_per_K2_per_mol_of_atoms": 2.0, "density_g_per_cm3": 3.05, "volume_Å3_per_atom": 22.05, "magnetic_order": "none", "dimensions_of_bonding": 3, "is_polar": false, "nearest_neighbours_Å": {"Sc–Al": 2.9}, "neighbours": {"Sc1": "4 Al at 3.00 Å and 10 Sc (4 at 3.34, 4 at 3.35 and 2 at 3.53 Å)", "Sc2": "2 Al at 2.90 Å and 10 Sc at 3.05 to 3.53 Å", "Al": "8 Sc (4 at 2.90 and 4 at 3.00 Å) [cube]"}, "shortest_distances_of_other_pairs_Å": {"Al–Al": 3.53}, "lowest_mixture_of_other_formulas": [{"formula": "Sc2Al", "space_group": "P6_3/mmc", "share_of_atoms": 0.75, "formation_energy_eV_per_atom": -0.376, "structure_is_from": "the Materials Project"}, {"formula": "Sc", "share_of_atoms": 0.25}], "energy_above_that_mixture_meV_per_atom": 35}, "structure": {"cell": {"a": 3.532, "b": 4.847, "c": 10.302}, "sites": [["Sc", "2a", 0, 0, 0], ["Sc", "4j", 0.5, 0, 0.2763], ["Al", "2c", 0.5, 0.5, 0]], "relaxed_in": "r²SCAN", "before_relaxation": {"source": "a calculated one from the Alexandria database", "space_group": "Immm", "cell": {"a": 3.506, "b": 4.858, "c": 10.319}, "sites": [["Sc", "2a", 0, 0, 0], ["Sc", "4j", 0.5, 0, 0.2768], ["Al", "2c", 0.5, 0.5, 0]]}}, "notes_on_the_results": {"notes": ["The crystal lies 48 meV per atom above another structure of this formula, one from the Materials Project in space group P6_3/mmc. That structure has a formation energy of −0.295 eV per atom and 21.8 Å³ per atom, and is listed with 8 atoms in its primitive cell. On its own mesh of k-points, that structure's gap is zero in r²SCAN.", "No lower state came from starting with parallel or opposed spins."]}, "run_times": {"relaxation_and_ground_state": ["The learned potential PET-MAD, first guess at the structure, which DFT may not use (4 atoms): 13 s on 4 vCPUs (Intel Xeon).", "r²SCAN single point, 14 runs: from 7 s (4 atoms, 360 k-points, light settings) to 24 s (4 atoms, 360 k-points, spin-polarised, light settings) on 4 vCPUs (Intel Xeon), summing to 3.5 min.", "r²SCAN single point, 2 runs (8 atoms, 240 k-points, spin-polarised, light settings): 4 to 12 s each on 16 vCPUs.", "r²SCAN relaxation (4 atoms, 432 k-points, 5 steps): 15 s on 4 vCPUs (Intel Xeon).", "r²SCAN relaxation (4 atoms, 2,560 k-points, 4 steps): 15 s on 16 vCPUs (Intel Xeon).", "r²SCAN single point with band energies (4 atoms, 480 k-points, bands at 408 k-points): 15 s on 4 vCPUs (Intel Xeon).", "Together these used 25 vCPU-minutes."]}}